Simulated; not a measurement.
{"formula": "YCu3Zn", "space_group": "I4mm", "property": "optical response and colour of a metal", "method": {"name": "r²SCAN", "program": "dft", "known_error": "In our tests on 21 metals, its reflectance near 633 nm missed the measured one by 4 percentage points in the median, but by 19 to 28 in copper, TiN and AuAl₂, and in an earlier test by 38 in VN."}, "notes": ["The spectrum is that of independent particles, without local fields or spin–orbit coupling. The free electrons' damping isn't calculated, but taken as 0.1 eV. The transitions between bands are smeared by 0.1 eV, and their lifetimes, which would smooth peaks and dips, are left out.", "A reflectance is a flat surface's at normal incidence, and the colour is that of its mirror reflection in daylight. They and ε are means over polarisations. The film is free-standing and has that mean ε, and the sunlight is AM1.5G. The sphere is far smaller than the wavelength, and a value for a range is a mean over photon energy.", "r²SCAN puts the filled d bands of Cu too high, so any transitions from them begin too low, in a true metal by some tenths of an eV.", "The lowest plasmon is taken as the first energy at which ε₁ rises through zero with an ε₂ under 2, or under 5 if that zero is sharp. The strongest peak of energy loss can lie far higher. Over 8 eV ε₁ often grazes zero, so the plasmon can be many eV wide, and another zero could have counted. Its energy hasn't been tested against measurement."], "values": {"unscreened_plasma_energy_of_free_electrons_eV": 5.98, "least_unscreened_plasma_energy_over_polarisations_eV": 5.55, "polarisation_of_plasmon_and_onset": "across c", "lowest_plasmon_eV": 12.21, "interband_onset_eV": null, "reflectance_percent": {"450 nm": 48, "550 nm": 68, "633 nm": 77, "650 nm": 78}, "permittivity_at_633_nm": {"ε1": -13, "ε2": 8.0}, "interband_ε2": {"0.5 eV": 88, "0.75 eV": 70, "1 eV": 40, "1.25 eV": 20, "1.5 eV": 15, "2 eV": 7.4, "3 eV": 7.3, "5 eV": 5.8}, "plasmonic_quality_−ε1/ε2_at_633_nm": 1.6, "colour_CIELAB": {"L*": 85, "a*": 3, "b*": 17, "C*": 17}, "sunlight_absorbed_by_an_opaque_piece_percent": 25, "daylight_through_a_10_nm_film_percent": 43, "width_of_hyperbolic_range_eV": 0.0, "absorption_of_a_small_sphere_in_water_um2_per_um3": {"400 to 700 nm": 28, "700 to 1350 nm": 2.6}, "mean_interband_ε2_from_800_to_2500_nm": 45}, "structure": {"cell": {"a": 3.883, "c": 10.689}, "sites": [["Y", "2a", 0, 0, 0], ["Cu", "2a", 0, 0, 0.3955], ["Cu", "4b", 0, 0.5, 0.2594], ["Zn", "2a", 0, 0, 0.6219]], "relaxed_in": "r²SCAN", "starting_structure": "a calculated one from the Alexandria database"}, "ground_state": {"method": "r²SCAN", "program": "dft", "energy_above_hull_meV_per_atom": 90, "magnetic_order": "none"}, "notes_on_the_results": {"notes": ["The free electrons' plasma energy is 5.98 eV (6.2 across c and 5.6 along c). The plasmon is given for light polarised across c, where the crystal conducts best. With the transitions between bands, the lowest plasmon lies at 12.21 eV, where that polarisation's ε₁ rises through zero and ε₂, with the free electrons' part, is 1.0.", "For light polarised across c, the ε₂ of the transitions between bands is already over 1 at 0.3 eV, the lowest energy that is looked at, so no onset is given. A clear window, in which it stays under 1 just above the plasmon, is looked for only where the plasmon lies under 5 eV.", "At 633 nm, depending on the polarisation, it reflects 75% across c and 80% along c, a contrast of 5 points.", "The absorption of a small sphere of it in water has no strong, clear peak between 0.5 and 5 eV, but rises to 84 μm² per μm³ by 5 eV. The sphere's plasmon needs ε₁ near −3.5 and a small ε₂.", "From 2.81 eV to 3.71 eV, ε₁ is negative for one polarisation and positive for another. But to count as hyperbolic it has to be larger in size than ε₂ in both, and no such range is 0.05 eV wide. Within that stretch it comes nearest at 3.52 eV, where ε is −3.2 + 6.0i across c and 1.5 + 8.2i along c."]}, "run_times": {"this_property": ["r²SCAN single point with independent-particle optics (5 atoms, 800 k-points, 400-point k-mesh for the optics, 73 bands, k·p interpolation between the k-points): 56 s on 4 vCPUs (Intel Xeon)."]}}